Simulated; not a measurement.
{"formula": "RuO2", "space_group": "P2_1/c", "property": "Bader charges", "method": {"name": "r²SCAN, with Bader's analysis of the density", "program": "our DFT code", "known_error": "In our tests on over 100 crystals, our DFT code's and VASP's mean charges of an element differed by 0.01 e in the median, and by about 0.3 e at most, in perchlorates, where our DFT code's match a calculation with all the electrons."}, "notes": ["Sites are numbered by element in the order of the structure's list, and are given only where an element's atoms differ by 0.05 e or more.", "A Bader charge is not an oxidation state: in a salt it's usually smaller, and in an alloy it also counts how the atoms share the space.", "Our own script averages the atoms' charges, and gives any maximum of the density on a bond between two like atoms of a non-metal or metalloid to those atoms.", "Electrons between the atoms, as in an electride, count as an atom's unless the density has a maximum there.", "The remaining notes are on the crystal's structure and ground state.", "Without a U, r²SCAN can turn an insulating oxide or halide with moments into a metal.", "r²SCAN can give a metal moments that are too large, or that the real one lacks, and can choose the wrong order."], "caution": "The crystal's structure or ground state is in some doubt; see the notes after the results.", "structure": {"cell": {"a": 4.921, "b": 4.493, "c": 5.547, "beta": 95.49}, "sites": [["Ru", "4e", 0.2349, 0.0057, 0.1266], ["O", "4e", 0.085, 0.7257, 0.8793], ["O", "4e", 0.4154, 0.2174, 0.8696]], "relaxed_in": "r²SCAN", "starting_structure": "a calculated one from the Open Quantum Materials Database"}, "values": {"mean_charges_e": {"Ru": 1.84, "O": -0.92}, "charges_of_unlike_sites_e": {"O1": -0.89, "O2": -0.95}, "mean_basin_volumes_Å3": {"Ru": 10.3, "O": 10.1}}, "ground_state": {"method": "r²SCAN", "program": "our DFT code", "energy_above_hull_meV_per_atom": 42, "magnetic_order": "antiferromagnetic"}, "notes_on_the_results": {"notes": ["The remaining notes are on the crystal's structure and ground state.", "The crystal lies 42 meV per atom above another structure of this formula, a measured one (COD 9007541) in space group P4_2/mnm.", "The ground state leaves out spin–orbit coupling, which is strong on Ru, and can change or remove the moments, and with them the order and any gap."]}, "run_times": {"this_property": ["Our DFT code, r²SCAN single point with Bader charges (12 atoms, 720 k-points, spin-polarised): 1.9 min on 16 vCPUs (AMD EPYC)."]}}